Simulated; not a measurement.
{"formula": "TiNb2Si6", "space_group": "C222", "property": "Bader charges", "method": {"name": "r²SCAN, with Bader's analysis of the density", "program": "our DFT code", "known_error": "In our tests on over 100 crystals, our DFT code's and VASP's mean charges of an element differed by 0.01 e in the median, and by about 0.3 e at most, in perchlorates, where our DFT code's match a calculation with all the electrons."}, "notes": ["A Bader charge is not an oxidation state: in a salt it's usually smaller, and in an alloy it also counts how the atoms share the space.", "Our own script averages the atoms' charges, and gives any maximum of the density on a bond between two like atoms of a non-metal or metalloid to those atoms.", "Electrons between the atoms, as in an electride, count as an atom's unless the density has a maximum there."], "values": {"mean_charges_e": {"Ti": 1.28, "Nb": 0.88, "Si": -0.51}, "mean_basin_volumes_Å3": {"Ti": 9.7, "Nb": 13.7, "Si": 15.4}}, "structure": {"cell": {"a": 4.758, "b": 8.277, "c": 6.57}, "sites": [["Ti", "2a", 0, 0, 0], ["Nb", "4k", 0.25, 0.25, 0.6669], ["Si", "4g", 0, 0.3447, 0], ["Si", "8l", 0.2438, 0.42, 0.3313]], "relaxed_in": "r²SCAN", "starting_structure": "a calculated one from the Alexandria database"}, "ground_state": {"method": "r²SCAN", "program": "our DFT code", "energy_above_hull_meV_per_atom": 0, "magnetic_order": "none"}, "run_times": {"this_property": ["Our DFT code, r²SCAN single point with Bader charges (9 atoms, 756 k-points): 41 s on 4 vCPUs (AMD EPYC)."]}}